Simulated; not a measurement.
{"material": "amorphous SiO₂/largely crystalline HfO₂ with an oxide layer of 75% Nb and 25% B", "family": "dipole layers between amorphous silica and largely crystalline hafnia", "design": {"dopant": "Nb", "codopant": "B", "share": 25}, "added_cations_1e14_per_cm2": {"B": 1.81, "Nb": 5.44}, "method": "Learned potentials made this structure. NEP89 quenched the two films, and PET-MAD relaxed them, and then, with every mass set to 25 u, melted the middle of the stack at 5000 K, held it at 3200 K for 4.5 ps, cooled it to 1400 K in 9 ps and then to 100 K, and relaxed it. r²SCAN at 500 eV (PAW, Γ point, dipole correction) then relaxed it for up to 12 steps, towards 0.12 eV/Å. Atoms tagged 0 stayed where the potentials put them, and those tagged 2 moved as one body. The undoped stacks' and crystalline oxides' values were calculated beforehand in the DFT code, with the same PAW files. A threshold shift is the vacuum step of a blank, which is the same stack with a layer of HfO₂, less this stack's.", "check_against_measurements": "This method missed its check: for six elements, differences between mean shifts were 0.32 V off, where 0.25 was allowed and predicting no change gives 0.44. That supports a large change's direction, and not its size. The other quantities are unchecked. No measured shift was compared for B. No measured shift was compared for Nb.", "limits": "There is no silicon channel, gate metal or fixed charge, and the layer was put at the interface by hand. The potentials have no explicit long-range electrostatics. PET-MAD's energies favour large dipoles more than r²SCAN's do, so it probably exaggerates differences between layers. The slab's free faces can set its gap. The melt's height is fixed by an assumed volume for each oxide, which the added thickness mostly repeats.", "note": "This is one small glass. Its step scatters from glass to glass by 0.6 to 1.2 V, depending on the layer, so only the mean of many is a prediction. A state's shares are as the DFT code divides it among the atoms, and another division would give other shares.", "zero_of_the_shifts": "The blank only adds HfO₂ to HfO₂, which should shift nothing, yet its vacuum step lies 0.26 ± 0.05 V from that of the stack with no layer, for an unknown cause. So the zero of these shifts is unsure by about that much, and those from the blank were mostly more negative than the measured ones. This layer's mean shift is negative from the blank and positive from the stack with no layer, so the calculation doesn't show which way it moves a threshold.", "threshold_shift_of_all_cells_V": {"mean": -0.247, "standard_error": 0.063, "cells": 122, "mean_from_the_stack_with_no_layer": 0.011}, "r2SCAN": {"vacuum_step_hafnia_less_silica_eV": -0.006, "slab_gap_eV": 2.803, "highest_filled_state_shares": {"O": 0.95, "Si": 0.0, "Hf": 0.05, "Nb": 0.0, "B": 0.0}, "lowest_empty_state_shares": {"O": 0.32, "Si": 0.03, "Hf": 0.0, "Nb": 0.64, "B": 0.01}, "threshold_shift_V": -1.518, "largest_force_left_eV_per_angstrom": 0.246, "dopants": {"B": {"effective_coordination_number": 2.98, "oxygen_bond_angstrom": 1.365, "share_of_its_oxygens_on_Si": 0.83, "share_of_its_oxygens_on_Hf": 0.0}, "Nb": {"effective_coordination_number": 4.76, "oxygen_bond_angstrom": 1.919, "share_of_its_oxygens_on_Si": 0.39, "share_of_its_oxygens_on_Hf": 0.5}}, "Si_O_Si_bridges": 39, "oxygens_on_one_Si": 17, "O_O_bonds": 0}, "structure_from_the_learned_potentials": {"cell_angstrom": [10.5, 10.5, 30.0], "elements": "O Si Si O O O Si O O O O Si O Si Si O Si Si O O O Si Si O O O O O O O O O Si O O O Si Si O O O Si O O O O Si O Si O Si O O O O Si O O Si Si O O Si Si O O Si O Si O O O Hf O O Hf O O Hf O O O Hf Hf Hf O O Hf O O Hf O O Hf O O O Hf O O O O O O Hf Hf O O O O O O O O O O O Hf Hf O O O O O O Hf Hf O O Hf O O Hf Hf Hf O O O O Hf O Hf Hf Hf O Nb Nb Nb O B O O O O O O Nb O O Nb O O O O O B Nb O O O", "tags": "11011110011110101111101110110111100101000000001100000110011111001001000012212211222112212211122211111112211121121222122111212212221122222111122111111111111111111111111111", "positions_angstrom": [[1.608, 2.8, 9.96], [2.0, 8.231, 9.631], [0.545, 3.571, 9.066], [5.463, 1.828, 12.2], [10.259, 4.475, 10.221], [5.635, 7.421, 10.867], [9.159, 0.358, 12.236], [4.433, 6.752, 5.479], [5.133, 9.379, 5.975], [9.216, 9.197, 12.18], [4.758, 5.39, 9.684], [9.538, 5.701, 10.986], [8.67, 0.451, 15.826], [8.955, 9.348, 7.115], [5.69, 8.459, 13.927], [5.259, 4.156, 5.535], [0.033, 8.24, 12.189], [7.99, 9.448, 15.679], [3.543, 3.354, 13.256], [6.614, 1.688, 10.162], [8.366, 5.528, 12.112], [8.358, 6.497, 8.369], [4.764, 8.77, 11.141], [3.667, 5.645, 13.905], [3.932, 1.62, 9.551], [4.256, 7.725, 7.916], [8.884, 6.684, 9.86], [0.083, 6.682, 11.742], [6.817, 6.023, 8.292], [6.436, 7.111, 13.321], [7.355, 8.855, 17.041], [6.763, 9.475, 14.561], [5.355, 0.847, 9.575], [9.848, 2.943, 8.091], [9.446, 10.3, 8.329], [7.657, 0.958, 12.219], [4.066, 5.213, 5.913], [2.478, 1.481, 10.219], [5.896, 3.523, 7.945], [5.955, 1.586, 6.019], [10.474, 4.151, 5.802], [6.244, 3.152, 6.399], [1.408, 8.662, 8.152], [2.59, 8.597, 5.911], [10.284, 9.016, 6.19], [8.441, 7.936, 7.689], [3.68, 6.686, 15.175], [1.535, 0.382, 9.434], [6.064, 0.06, 6.633], [7.864, 3.404, 6.212], [1.165, 8.214, 6.619], [2.559, 4.74, 5.465], [1.379, 4.453, 7.968], [9.826, 0.699, 10.763], [0.598, 8.808, 10.477], [1.242, 4.994, 6.416], [0.971, 6.608, 6.448], [2.439, 6.672, 9.447], [3.983, 1.824, 12.802], [0.008, 10.325, 9.616], [5.459, 10.035, 10.486], [6.968, 4.533, 10.35], [9.262, 3.897, 6.877], [3.867, 6.323, 8.706], [3.229, 8.803, 10.515], [5.434, 0.229, 8.133], [4.122, 8.143, 6.318], [1.444, 2.026, 15.276], [6.134, 4.733, 9.006], [9.126, 5.378, 7.519], [7.634, 10.082, 6.476], [3.843, 5.244, 7.512], [3.651, 2.133, 19.131], [5.522, 7.635, 22.718], [5.521, 10.358, 22.525], [0.238, 2.205, 19.102], [9.022, 7.635, 22.717], [7.274, 5.149, 24.48], [0.393, 7.458, 19.017], [9.84, 5.706, 18.51], [9.024, 10.358, 22.525], [0.271, 2.708, 24.53], [9.022, 3.856, 24.106], [9.03, 4.957, 20.308], [7.252, 2.162, 19.364], [3.771, 5.149, 24.48], [9.02, 2.384, 22.717], [8.992, 4.505, 16.887], [3.771, 7.957, 24.532], [7.271, 2.707, 24.535], [8.998, 9.938, 20.401], [1.865, 0.941, 18.968], [9.006, 8.258, 19.081], [9.023, 9.105, 24.108], [0.272, 7.957, 24.531], [0.273, 10.4, 24.482], [0.247, 0.95, 20.888], [1.985, 4.768, 20.345], [4.59, 6.069, 16.355], [9.215, 3.37, 14.919], [7.327, 6.205, 20.622], [7.139, 8.979, 20.4], [2.243, 8.657, 18.913], [0.271, 5.15, 24.48], [2.022, 3.855, 24.106], [7.102, 7.693, 18.631], [3.83, 6.273, 20.922], [5.549, 1.051, 19.026], [7.272, 10.398, 24.482], [3.701, 0.975, 20.827], [7.178, 3.632, 20.746], [9.024, 5.109, 22.522], [5.543, 3.549, 18.662], [2.023, 10.358, 22.525], [5.522, 5.109, 22.524], [5.522, 2.384, 22.719], [7.254, 0.919, 20.948], [5.522, 3.856, 24.107], [7.271, 6.52, 23.006], [10.002, 5.854, 15.702], [10.2, 2.645, 17.118], [0.262, 6.222, 20.843], [2.022, 2.383, 22.717], [8.946, 0.939, 19.019], [3.772, 2.708, 24.533], [3.772, 1.269, 23.008], [5.554, 4.859, 20.442], [7.272, 7.957, 24.534], [2.021, 5.109, 22.523], [2.022, 9.105, 24.107], [5.263, 6.135, 18.841], [5.2, 8.654, 18.806], [0.271, 6.519, 23.006], [5.523, 9.105, 24.108], [0.27, 1.269, 23.007], [2.021, 7.635, 22.715], [3.772, 10.399, 24.483], [2.018, 3.393, 18.796], [0.187, 3.668, 20.521], [1.955, 10.101, 20.446], [0.846, 8.326, 13.531], [7.271, 1.269, 23.008], [3.771, 6.52, 23.006], [5.482, 10.088, 20.416], [4.819, 9.096, 12.702], [3.721, 7.547, 19.424], [5.736, 4.789, 17.151], [9.974, 1.823, 15.295], [5.37, 4.686, 12.59], [6.62, 1.5, 11.542], [3.807, 3.723, 20.546], [9.134, 8.478, 15.061], [0.316, 8.931, 20.543], [2.162, 6.968, 15.522], [3.615, 1.26, 17.192], [0.376, 8.17, 17.09], [0.27, 7.498, 15.414], [8.653, 3.566, 18.772], [2.817, 1.261, 11.795], [6.513, 5.922, 11.812], [9.974, 0.979, 13.455], [3.991, 1.061, 14.222], [4.504, 8.052, 14.923], [7.38, 5.926, 17.494], [4.306, 3.601, 16.099], [4.182, 4.574, 13.286], [3.3, 2.118, 15.67], [2.221, 6.219, 18.961], [3.762, 8.896, 20.842], [7.088, 3.819, 16.35]]}, "structure_after_r2SCAN": {"cell_angstrom": [10.5, 10.5, 30.0], "elements": "O Si Si O O O Si O O O O Si O Si Si O Si Si O O O Si Si O O O O O O O O O Si O O O Si Si O O O Si O O O O Si O Si O Si O O O O Si O O Si Si O O Si Si O O Si O Si O O O Hf O O Hf O O Hf O O O Hf Hf Hf O O Hf O O Hf O O Hf O O O Hf O O O O O O Hf Hf O O O O O O O O O O O Hf Hf O O O O O O Hf Hf O O Hf O O Hf Hf Hf O O O O Hf O Hf Hf Hf O Nb Nb Nb O B O O O O O O Nb O O Nb O O O O O B Nb O O O", "tags": "11011110011110101111101110110111100101000000001100000110011111001001000012212211222112212211122211111112211121121222122111212212221122222111122111111111111111111111111111", "positions_angstrom": [[1.6, 2.802, 9.97], [1.885, 8.166, 9.649], [0.545, 3.571, 9.066], [5.28, 1.568, 12.381], [10.194, 4.422, 10.225], [5.533, 7.356, 10.927], [8.935, 0.062, 12.309], [4.433, 6.752, 5.479], [5.133, 9.379, 5.975], [9.023, 8.892, 12.27], [4.756, 5.377, 9.683], [9.417, 5.615, 10.992], [8.379, -0.202, 15.996], [8.955, 9.348, 7.115], [5.312, 8.153, 14.042], [5.259, 4.156, 5.535], [-0.215, 7.935, 12.523], [7.633, 8.838, 15.842], [3.364, 3.181, 13.27], [6.421, 1.6, 10.318], [8.221, 5.539, 12.118], [8.358, 6.497, 8.369], [4.614, 8.674, 11.208], [3.442, 5.478, 13.791], [3.808, 1.477, 9.555], [4.256, 7.725, 7.916], [8.875, 6.652, 9.862], [0.013, 6.519, 11.803], [6.817, 6.023, 8.292], [6.074, 6.82, 13.409], [6.908, 8.264, 17.171], [6.426, 9.061, 14.741], [5.244, 0.742, 9.613], [9.848, 2.943, 8.091], [9.446, 10.3, 8.329], [7.418, 0.602, 12.276], [4.066, 5.213, 5.913], [2.364, 1.418, 10.254], [5.896, 3.523, 7.945], [5.955, 1.586, 6.019], [10.474, 4.151, 5.802], [6.244, 3.152, 6.399], [1.408, 8.662, 8.152], [2.59, 8.597, 5.911], [10.284, 9.016, 6.19], [8.441, 7.936, 7.689], [3.356, 6.297, 15.214], [1.369, 0.375, 9.509], [6.064, 0.06, 6.633], [7.864, 3.404, 6.212], [1.165, 8.214, 6.619], [2.559, 4.74, 5.465], [1.379, 4.453, 7.968], [9.633, 0.441, 10.874], [0.469, 8.694, 10.403], [1.242, 4.994, 6.416], [0.971, 6.608, 6.448], [2.419, 6.633, 9.42], [3.772, 1.641, 12.907], [-0.091, 10.185, 9.693], [5.318, 9.905, 10.496], [6.957, 4.481, 10.338], [9.262, 3.897, 6.877], [3.867, 6.323, 8.706], [3.09, 8.721, 10.583], [5.434, 0.229, 8.133], [4.122, 8.143, 6.318], [0.996, 1.574, 15.431], [6.134, 4.733, 9.006], [9.126, 5.378, 7.519], [7.634, 10.082, 6.476], [3.843, 5.244, 7.512], [3.106, 1.335, 19.307], [4.946, 6.747, 22.887], [4.944, 9.47, 22.693], [-0.284, 1.375, 19.267], [8.445, 6.746, 22.885], [6.697, 4.26, 24.648], [-0.161, 6.654, 19.265], [9.277, 4.94, 18.704], [8.448, 9.47, 22.694], [-0.305, 1.82, 24.698], [8.445, 2.967, 24.275], [8.435, 4.129, 20.484], [6.674, 1.381, 19.515], [3.194, 4.261, 24.648], [8.443, 1.496, 22.885], [8.418, 3.864, 17.083], [3.194, 7.069, 24.7], [6.695, 1.819, 24.703], [8.442, 9.158, 20.566], [1.34, 0.119, 19.109], [8.476, 7.529, 19.207], [8.447, 8.216, 24.277], [-0.304, 7.068, 24.7], [-0.304, 9.511, 24.65], [-0.304, 0.102, 21.034], [1.416, 3.938, 20.514], [4.389, 5.615, 16.258], [8.648, 2.778, 15.154], [6.738, 5.346, 20.818], [6.587, 8.161, 20.527], [1.69, 7.85, 19.116], [-0.306, 4.261, 24.648], [1.446, 2.966, 24.275], [6.585, 7.042, 18.697], [3.277, 5.422, 21.076], [4.976, 0.263, 19.2], [6.695, 9.509, 24.65], [3.134, 0.12, 20.987], [6.607, 2.776, 20.94], [8.447, 4.22, 22.691], [5.034, 2.805, 18.788], [1.446, 9.469, 22.693], [4.946, 4.221, 22.692], [4.946, 1.496, 22.888], [6.69, 0.076, 21.093], [4.946, 2.967, 24.275], [6.695, 5.632, 23.174], [9.606, 5.189, 15.936], [9.701, 1.975, 17.316], [-0.313, 5.373, 21.018], [1.446, 1.495, 22.885], [8.395, 0.187, 19.182], [3.196, 1.82, 24.701], [3.195, 0.38, 23.176], [5.006, 4.041, 20.587], [6.696, 7.068, 24.702], [1.444, 4.22, 22.692], [1.446, 8.216, 24.276], [4.65, 5.346, 18.96], [4.627, 7.883, 18.949], [-0.306, 5.631, 23.174], [4.946, 8.217, 24.277], [-0.306, 0.38, 23.175], [1.445, 6.747, 22.884], [3.195, 9.51, 24.651], [1.461, 2.586, 18.974], [-0.411, 2.83, 20.653], [1.402, 9.278, 20.618], [0.529, 7.974, 13.884], [6.694, 0.381, 23.176], [3.195, 5.632, 23.174], [4.929, 9.276, 20.582], [4.62, 8.933, 12.781], [3.172, 6.738, 19.614], [5.151, 4.171, 17.278], [9.532, 1.28, 15.49], [5.135, 4.495, 12.447], [6.406, 1.264, 11.673], [3.255, 2.884, 20.702], [8.721, 7.797, 15.228], [-0.249, 8.101, 20.762], [1.822, 6.375, 15.649], [3.136, 0.667, 17.285], [-0.086, 7.44, 17.332], [-0.124, 6.824, 15.665], [7.975, 2.852, 18.87], [2.658, 1.129, 11.819], [6.314, 5.801, 11.826], [9.69, 0.619, 13.582], [3.647, 0.851, 14.303], [4.051, 7.744, 14.954], [6.868, 5.278, 17.672], [3.582, 3.214, 16.392], [3.973, 4.399, 13.202], [2.807, 1.639, 15.837], [1.658, 5.412, 19.157], [3.225, 8.043, 21.036], [6.476, 3.228, 16.458]]}, "run_times": ["melt and quench of 2 cells with the learned potential PET-MAD, 64 runs (170 atoms): 2,084 to 5,626 s each on 4 vCPUs (AMD EPYC, Intel Xeon).", "r²SCAN relaxation, 126 runs (170 atoms): 123 to 1,141 s each on 16 vCPUs (AMD EPYC, Intel Xeon).", "HSE06 single point, 4 runs (170 atoms): 560 to 1,243 s each on 16 vCPUs (Intel Xeon)."]}